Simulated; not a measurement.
{"formula": "Ca3Ni2Sn3", "space_group": "Cmcm", "property": "electric field gradients and quadrupole couplings", "method": {"name": "r²SCAN", "program": "our DFT code", "known_error": "In our tests on 74 crystals, 83 quadrupole couplings of various elements lay typically 10% from the measured ones, and within 25% four times in five, though small ones can be far off."}, "notes": ["The gradients are for atoms at rest. Vzz is the tensor's principal value of largest size. A coupling is the size of eQVzz/h, for the isotope's tabulated quadrupole moment Q (Stone, IAEA, INDC(NDS)-0833, 2021). A site's number counts its element's sites in the structure's order.", "Spin–orbit coupling is left out, which can move the gradients at and beside Sn. In our tests it moved some heavy elements' by next to nothing, and Bi's in Bi₂Se₃ by over half.", "The gradient at Ni is less sure than the known error says. In our repeats of gradients over 0.3 × 10²¹ V/m² that passed our other checks, our DFT code's and VASP's sizes differed by over a quarter at 17 of 48 sites of Ni and 12 of 44 of Ir, against 4% of all others."], "caution": "Some of these results are doubtful; see the notes after them.", "values": {"sites": {"Ca1": {"Vzz_1e21_V_per_m2": -0.9, "asymmetry": 0.26, "Vzz_axis": "along c (towards a neighbouring Sn)", "isotope": "43Ca", "quadrupole_coupling_size_MHz": 0.884, "highest_NQR_line_MHz": 0.188}, "Ca2": {"Vzz_1e21_V_per_m2": -1.03, "asymmetry": 0.97, "Vzz_axis": "at 19° to its shortest bond (to Ni)", "isotope": "43Ca", "quadrupole_coupling_size_MHz": 1.01, "highest_NQR_line_MHz": 0.196}, "Ni": {"Vzz_1e21_V_per_m2": 1.85, "asymmetry": 0.14, "isotope": "61Ni", "quadrupole_coupling_size_MHz": 7.24, "highest_NQR_line_MHz": 3.63}, "Sn1": {"Vzz_1e21_V_per_m2": -2.13, "asymmetry": 0.33}, "Sn2": {"Vzz_1e21_V_per_m2": 16.5, "asymmetry": 0.58}}}, "structure": {"cell": {"a": 4.482, "b": 11.014, "c": 15.076}, "sites": [["Ca", "4c", 0, 0.1356, 0.25], ["Ca", "8f", 0, 0.4245, 0.1106], ["Ni", "8f", 0, 0.2871, 0.6004], ["Sn", "4c", 0, 0.8349, 0.25], ["Sn", "8f", 0, 0.1388, 0.0382]], "relaxed_in": "r²SCAN", "starting_structure": "a calculated one from the Alexandria database"}, "ground_state": {"method": "r²SCAN", "program": "our DFT code", "energy_above_hull_meV_per_atom": 8, "magnetic_order": "none"}, "notes_on_the_results": {"notes": ["At Ni, Sn1 and Sn2, a coarser mesh of k-points may change the gradient by up to a quarter, or by 0.04 × 10²¹ V/m² where it is small.", "Where the asymmetry is near 1, Vzz's sign and axis say little."]}, "run_times": {"this_property": ["Our DFT code, r²SCAN single point with electric field gradients, 2 runs (16 atoms): 21 s (288 k-points) and 22 s (480 k-points) on 16 vCPUs (AMD EPYC)."]}}